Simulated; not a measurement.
{"formula": "Sn2Ge2O7", "space_group": "P-1", "property": "band gap under pressure", "method": {"name": "r²SCAN, from cells of slightly less and more volume with the shape and atoms relaxed, at 0 K", "program": "dft", "known_error": "In our tests of r²SCAN on nine mostly stiff crystals without moments, the gap's dE/d ln V was on average 1.0 eV from the measured one and its dE/dP 7 meV per GPa, though a soft crystal's error per GPa can be many times that."}, "notes": ["The slopes leave out spin–orbit coupling, which can change them.", "The remaining notes are on the crystal's structure and ground state.", "The gap in r²SCAN is typically 20 to 30% too narrow, by our tests."], "values": {"gap_slope_with_pressure_meV_per_GPa": 49.0, "gap_slope_with_log_volume_eV": -4.04, "least_direct_gap_slope_with_log_volume_eV": -3.95, "hydrostatic_bulk_modulus_GPa": 82.5}, "structure": {"cell": {"a": 6.834, "b": 6.854, "c": 13.157, "alpha": 80.64, "beta": 83.79, "gamma": 81.94}, "sites": [["Sn", "2i", 0.0761, 0.1871, 0.1388], ["Sn", "2i", 0.1417, 0.4125, 0.347], ["Sn", "2i", 0.3407, 0.259, 0.642], ["Sn", "2i", 0.4325, 0.7446, 0.1304], ["Ge", "2i", 0.064, 0.2904, 0.8728], ["Ge", "2i", 0.1432, 0.8919, 0.3693], ["Ge", "2i", 0.3527, 0.7721, 0.5761], ["Ge", "2i", 0.4402, 0.7947, 0.8014], ["O", "2i", 0.0534, 0.4753, 0.1817], ["O", "2i", 0.0439, 0.2541, 0.6334], ["O", "2i", 0.0781, 0.1284, 0.2992], ["O", "2i", 0.0977, 0.8812, 0.138], ["O", "2i", 0.1455, 0.2893, 0.9917], ["O", "2i", 0.1877, 0.9234, 0.4944], ["O", "2i", 0.2182, 0.7833, 0.8763], ["O", "2i", 0.2498, 0.5583, 0.6293], ["O", "2i", 0.2898, 0.23, 0.7979], ["O", "2i", 0.3661, 0.7669, 0.3153], ["O", "2i", 0.3899, 0.0903, 0.1443], ["O", "2i", 0.3807, 0.9309, 0.67], ["O", "2i", 0.4177, 0.2679, 0.4918], ["O", "2i", 0.4351, 0.4212, 0.2391]], "relaxed_in": "r²SCAN", "starting_structure": "a calculated one from the Materials Project"}, "ground_state": {"method": "r²SCAN", "program": "dft", "energy_above_hull_meV_per_atom": 88, "band_gap_eV": 2.38, "band_gap_with_spin_orbit_eV": 2.38, "magnetic_order": "none"}, "notes_on_the_results": {"notes": ["With 2% less and more volume (steps of 0.02 in ln V), and the shape and atoms relaxed, the pressure changes by +1.71 and −1.59 GPa, which is a bulk modulus of 82.5 GPa. Each 1% of volume changes a by 0.28%, b by 0.35% and c by 0.41%, and the angles too.", "The r²SCAN gap changes by +77 meV when squeezed and by −85 meV when stretched, so dE/d ln V is −4.04 eV and dE/dP is 49.0 meV per GPa.", "The least direct gap changes by +76 meV when squeezed and by −82 meV when stretched, so its dE/d ln V is −3.95 eV and its dE/dP is 47.8 meV per GPa."]}, "run_times": {"this_property": ["r²SCAN relaxation in a fixed cell, 11 runs (44 atoms, 72 k-points): from 67 s (5 steps) to 3.3 min (9 steps) on 16 vCPUs (AMD EPYC), summing to 19 min.", "r²SCAN single point with band energies, 3 runs (44 atoms, 18 k-points, bands at 60 k-points): 26 to 29 s each on 16 vCPUs (AMD EPYC), summing to 82 s.", "Together these used 5.4 vCPU-hours."]}}